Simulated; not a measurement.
{"formula": "ScIr", "space_group": "Pm-3m", "property": "relaxed structure and ground state", "method": {"name": "HSEsol", "program": "dft", "in_general": "The crystal is relaxed with density functional theory in a plane-wave PAW code, using HSEsol, a hybrid of PBEsol with a quarter of exact exchange at short range, with spin. DFT starts from a learned potential's guess (PET-MAD or PET-OMat) where that lies near the starting structure, and from the starting structure too where the guess goes far. A few collinear magnetic orders are tried wherever a moment survives, and the relaxation keeps the starting symmetry unless such an order lowers it. All this is at 0 K, for perfectly ordered crystals, without zero-point energy, spin–orbit coupling, a Hubbard U or long-range dispersion forces. Here r²SCAN relaxes each crystal first and searches its magnetic orders. HSEsol then relaxes it again on a coarser k-mesh, and its energy is corrected to the usual mesh by the change that r²SCAN shows between the two. In HSE06, where we tested it, that leaves an error of about 2 meV per atom in an insulator, and up to 20 in a metal. Where both functionals give a crystal no moments and a gap of over 0.15 eV, and r²SCAN shows that the coarser mesh displaces its structure, that is corrected in the same way.", "caveats": ["HSEsol keeps HSE06's screening length, which HSE06's authors chose partly by its agreement with 13 solids' measured band gaps."]}, "notes": ["HSEsol began from r²SCAN's result, and ran on a coarser k-mesh. Its energy is corrected to the usual mesh by the change that r²SCAN shows between the two, which in a metal leaves it uncertain by 5 to 20 meV per atom."], "values": {"volume_Å3_per_atom": 16.08, "density_g_per_cm3": 12.24, "formation_energy_eV_per_atom": -1.212, "band_gap_eV": 0.0, "magnetic_order": "none"}, "structure": {"cell": {"a": 3.18}, "sites": [["Sc", "1a", 0, 0, 0], ["Ir", "1b", 0.5, 0.5, 0.5]], "relaxed_in": "HSEsol", "starting_structure": "a measured one from the Crystallography Open Database", "before_relaxation": {"space_group": "Pm-3m", "cell": {"a": 3.206}, "sites": [["Sc", "1a", 0, 0, 0], ["Ir", "1b", 0.5, 0.5, 0.5]]}}, "measured": ["Measured at an unlisted temperature: a = 3.206 Å (Transactions of the Metallurgical Society of AIME 224, 1082, 1962; COD 1537629). The relaxed volume is 2.4% smaller."], "notes_on_the_results": {"notes": ["Relaxed ScIr: space group Pm-3m, 2 atoms in the primitive cell, 16.08 Å³ per atom, 12.24 g/cm³", "Neighbours: Sc has 8 Ir at 2.75 Å and 6 Sc at 3.18 Å. Ir has 8 Sc at 2.75 Å and 6 Ir at 3.18 Å.", "Formation energy: −1.212 eV per atom, from hcp Sc (space group P6_3/mmc, ferromagnetic in the lowest state that our search found in HSEsol, unlike the real metal) and fcc Ir (space group Fm-3m).", "Magnetism: no moments. No lower state with moments came from a search in r²SCAN, or from a start with high spins in HSEsol.", "r²SCAN had relaxed the crystal to 16.57 Å³ per atom.", "Band gap (HSEsol): none, so it is a metal."]}, "run_times": {"this_calculation": ["r²SCAN single point, 6 runs (2 atoms): from 1 s (1,458 k-points, light settings) to 7 s (1,458 k-points, spin-polarised, light settings) on 4 vCPUs, summing to 17 s.", "r²SCAN relaxation, 2 runs (2 atoms): 5 s (2,916 k-points, 4 steps) and 13 s (6,912 k-points, 2 steps) on 4 vCPUs (AMD EPYC).", "HSEsol single point, 3 runs (2 atoms, 1,372 k-points): from 22 s to 57 s (spin-polarised) on 16 vCPUs, summing to 1.9 min.", "HSEsol relaxation (2 atoms, 1,372 k-points, 5 steps): 1.9 min on 16 vCPUs (AMD EPYC).", "Together these used 64 vCPU-minutes."]}}